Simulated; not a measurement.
{"formula": "Mg2SnO4", "space_group": "Fd-3m", "property": "electronic permittivity and Born charges", "method": {"name": "HSE06 perturbation theory, with the ions held, on the structure from r²SCAN", "program": "dft", "known_error": "In our tests of HSE06 on 19 crystals without moments, the electronic permittivity was typically 2% from the measured one, and at worst 35% too low."}, "notes": ["The indices and the reflectance, at normal incidence, hold well below the gap and above the vibrations, and the polarisability is by Clausius and Mossotti's relation.", "Tensors have x along a and y in the plane of a and b, and a Born tensor is that of the atom at its site's listed position, with a row for each direction of the field.", "The structure's stability wasn't tested in HSE06.", "The values leave out spin–orbit coupling.", "The remaining notes are on the crystal's structure and ground state.", "The gap in r²SCAN is typically 20 to 30% too narrow, by our tests."], "caution": "The crystal's structure or ground state is in some doubt; see the notes after the results.", "structure": {"origin_choice": 2, "cell": {"a": 8.572}, "sites": [["Mg", "16c", 0, 0, 0], ["Sn", "8b", 0.375, 0.375, 0.375], ["O", "32e", 0.2424, 0.2424, 0.2424]], "relaxed_in": "r²SCAN", "starting_structure": "a calculated one from the Alexandria database"}, "values": {"electronic_permittivity": 3.36, "refractive_index": 1.83, "principal_refractive_indices": [1.832, 1.832, 1.832], "birefringence": 0.0, "reflectance_below_the_gap": 0.086, "electronic_polarisability_Å3_per_formula_unit": 8.27, "electronic_permittivity_tensor": [[3.36, 0, 0], [0, 3.36, 0], [0, 0, 3.36]], "born_charges_e": [{"site": "Mg", "mean": 2.2, "tensor": [[2.2, -0.19, -0.19], [-0.19, 2.2, -0.19], [-0.19, -0.19, 2.2]]}, {"site": "Sn", "mean": 3.36}, {"site": "O", "mean": -1.94, "tensor": [[-1.94, -0.25, -0.25], [-0.25, -1.94, -0.25], [-0.25, -0.25, -1.94]]}]}, "ground_state": {"method": "r²SCAN", "program": "dft", "energy_above_hull_meV_per_atom": 37, "magnetic_order": "none"}, "notes_on_the_results": {"notes": ["The remaining notes are on the crystal's structure and ground state.", "The crystal lies 37 meV per atom above another structure of this formula, one from Alexandria in space group P4_122."]}, "run_times": {"this_property": ["HSE06 single point (14 atoms, 3×3×3 k-mesh): 7 s on 16 vCPUs (AMD EPYC).", "HSE06 DFPT permittivity and Born charges with their ground state (14 atoms, 3×3×3 k-mesh, further k-points of its own for the field's response): 32 s on 16 vCPUs (AMD EPYC).", "Together these used 10 vCPU-minutes."]}}